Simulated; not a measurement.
{"material": "amorphous Al₆₅La₂₅Sr₁₀ oxide", "nominal_atomic_percent": {"Al": 26.53, "La": 10.2, "O": 59.18, "Sr": 4.08}, "how_its_cells_were_made": "The learned potential PET-MAD-S 1.6 cooled 6 melts of about 98 atoms (starting temperature 3500 to 4100 K) at 78 to 89 K/ps, with its pressure corrected to DFT's, to 45% of their starting temperature, and then to 300 K in a few ps. VASP, in r²SCAN+rVV10 without spin, then relaxed each glass's atoms and volume at 0 K. Springs kept the hot anions from pairing. So fast a quench leaves more disorder than a real glass has, and the composition may really crystallise or unmix.", "cell": "Number 1 of 6. One cell's values scatter about the glass's.", "atoms_in_the_cell": {"Al": 26, "La": 10, "O": 58, "Sr": 4}, "structure": {"method": "A learned potential's quench, last relaxed in r²SCAN+rVV10 by our DFT code.", "cubic_cell_side_angstrom": 10.879, "positions_angstrom": {"Al": [[6.27, 7.0, 9.83], [8.61, 1.46, 5.75], [6.4, 7.23, 2.02], [9.81, 1.0, 0.9], [5.16, 4.05, 10.25], [6.02, 0.35, 6.66], [0.38, 3.89, 1.53], [0.61, 0.59, 5.62], [8.76, 6.29, 5.75], [2.77, 5.26, 9.06], [7.38, 10.41, 1.35], [7.15, 1.81, 3.17], [0.91, 10.82, 9.64], [1.36, 2.67, 10.05], [5.53, 4.16, 2.48], [0.42, 6.11, 10.8], [1.82, 8.64, 5.09], [1.85, 3.29, 4.71], [5.85, 6.75, 5.42], [10.12, 2.46, 3.62], [4.59, 2.15, 4.73], [2.98, 5.9, 6.22], [2.98, 4.55, 1.23], [4.12, 6.73, 3.38], [7.31, 8.48, 7.24], [8.48, 4.87, 2.89]], "La": [[3.16, 1.73, 7.73], [10.69, 3.67, 7.32], [1.9, 0.92, 2.14], [6.34, 3.9, 7.36], [8.65, 0.69, 8.77], [10.85, 7.77, 7.79], [8.57, 4.31, 10.44], [9.09, 8.4, 10.87], [3.83, 8.71, 7.92], [2.76, 8.27, 0.48]], "O": [[7.3, 10.32, 10.49], [10.57, 2.24, 1.83], [7.1, 5.68, 5.97], [3.47, 10.28, 1.48], [0.18, 8.35, 4.73], [2.02, 3.7, 8.7], [4.8, 0.06, 7.91], [3.68, 4.97, 10.56], [0.36, 7.7, 0.83], [8.6, 3.41, 8.33], [0.28, 1.56, 8.97], [9.84, 6.39, 9.8], [4.6, 7.36, 1.75], [10.09, 5.82, 6.77], [7.95, 0.78, 4.3], [6.32, 0.73, 2.04], [2.5, 1.23, 10.0], [7.34, 10.19, 7.11], [0.62, 3.71, 3.47], [7.47, 7.78, 8.81], [7.17, 1.75, 6.76], [7.14, 8.88, 2.2], [4.29, 6.0, 5.08], [7.19, 6.94, 0.45], [5.05, 2.77, 9.1], [1.82, 4.81, 5.58], [2.84, 7.96, 3.77], [5.11, 0.51, 5.14], [0.4, 0.11, 0.45], [3.8, 5.71, 7.75], [2.08, 3.04, 0.99], [4.7, 7.82, 9.8], [4.46, 2.98, 6.25], [1.5, 5.47, 1.35], [5.83, 2.91, 3.7], [2.07, 9.5, 9.24], [6.3, 5.19, 9.53], [6.83, 5.35, 2.46], [8.41, 3.08, 2.97], [8.63, 7.98, 6.2], [9.05, 10.61, 1.8], [3.07, 2.32, 3.87], [8.73, 1.9, 10.76], [1.62, 6.5, 9.48], [9.77, 5.01, 1.68], [9.54, 2.88, 5.31], [9.05, 6.01, 4.07], [1.36, 2.17, 6.04], [5.72, 8.08, 6.54], [2.21, 7.52, 6.46], [5.46, 3.37, 0.93], [0.14, 0.88, 3.94], [10.23, 9.73, 9.12], [9.91, 0.46, 6.44], [5.85, 7.39, 3.81], [1.91, 10.26, 5.8], [3.95, 4.98, 2.65], [0.16, 4.02, 10.55]], "Sr": [[4.98, 0.76, 10.64], [9.08, 9.5, 4.13], [4.99, 9.74, 3.33], [0.48, 6.36, 3.44]]}}, "density": {"method": "The volume that VASP's r²SCAN+rVV10 gave after the learned potential's quench.", "known_error": "It was 4% from the measured density (root mean square) in 45 oxide glasses and dense films.", "g_per_cm3": 4.34}, "thermal_conductivity": {"method": "Calculated by the harmonic theory of Allen and Feldman, in r²SCAN+rVV10 without spin, by our plane-wave PAW DFT code. That relaxed the cell's atoms again at its volume, to 0.003 eV/Å, and found its force constants by perturbation theory, at 500 eV and Γ. They were interpolated to 4×4×4 wavevectors, with the long-ranged forces of the Born charges. A mode's diffusivity sums its couplings to the others by the heat flux, and we gave that sum's delta function a Gaussian's standard deviation of 1.3 meV, which is four spacings of the lower half of the modes. The modes have Bose–Einstein statistics, and the structure is frozen at every temperature. Anharmonicity, the long free paths of sound waves, any electrons' heat and a film's interfaces are left out.", "known_error": "It usually reads low, and it failed its check on films. For about 55 bulk oxide glasses at room temperature, it gave a median 0.8 of the measured value, and 0.65 to 1.1 for eight in ten. About a quarter of those were measured as diffusivities, which we multiplied by our own heat capacities. For 19 oxide and nitride films the median was 0.8 too, but that range was 0.5 to 1.6, and it predicted the changes between one laboratory's films no better than assuming none. In–Zn and In–Ga–Zn oxides read 0.45 to 0.75, and no oxide of Hf or Zr could be checked. Other temperatures are nearly unchecked, and the cold values can be much lower still, as Si₃N₄'s was at 100 K.", "at_300_k_w_per_m_k": 0.881, "along_x_y_and_z_at_300_k_w_per_m_k": [0.914, 0.859, 0.87], "by_temperature_w_per_m_k": {"100 K": 0.401, "150 K": 0.584, "200 K": 0.717, "250 K": 0.812, "300 K": 0.881, "400 K": 0.968, "500 K": 1.02, "600 K": 1.05}}, "dielectric_response": {"method": "Perturbation theory in r²SCAN+rVV10 by our DFT code, on a shifted 2×2×2 mesh, with the ions' part from the harmonic modes at Γ. One soft mode can dominate that part in a cell.", "known_error": "These weren't themselves checked against measurements. In 356 oxide cells both constants were a median 2% above those of a method in VASP, whose static constant erred by about 25% against measured oxides. That one was 1.6 to 1.8 times too high for five of nine films with much La or Zr, and only 0.4 to 0.6 of the four highest measured constants, those of Nb₂O₅, SrTa₂O₆, LaLuO₃ and a bismuth borate.", "electronic_dielectric_constant": 3.25, "static_dielectric_constant": 15.4, "mean_born_charges_e": {"Al": 2.67, "La": 3.93, "O": -2.05, "Sr": 2.5}}, "run_times": ["r²SCAN+rVV10 relaxation, perturbation theory with a field and Allen–Feldman sums in our DFT code (98 atoms): 514 s on 16 vCPUs (AMD EPYC)."]}